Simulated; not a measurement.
{"formula": "Y3RhIr2", "space_group": "P4/mmm", "property": "plasma frequency and Fermi velocity", "method": {"name": "r²SCAN", "program": "The DFT code and BoltzTraP2 26.3.1", "known_error": "In our tests on 28 metals, its plasma frequencies missed the measured ones by 13% in the median and were mostly too high, most of all in the magnets Fe and FeSn, at 1.7 and 2.6 times the measured."}, "notes": ["BoltzTraP2 interpolated the bands from 1050 irreducible k-points. The sums over the Fermi surface are at 300 K, without spin–orbit coupling. The plasma frequency is Drude's, unscreened. All electrons are taken to have one mean free path λ, which isn't calculated. Correlations that make electrons heavier are left out.", "These are the figures of the magnetic order that is given, and can change much with that order."], "caution": "The crystal's structure or ground state is in some doubt; see the notes after the results.", "structure": {"cell": {"a": 3.423, "c": 10.211}, "sites": [["Y", "1a", 0, 0, 0], ["Y", "2g", 0, 0, 0.3326], ["Rh", "1d", 0.5, 0.5, 0.5], ["Ir", "2h", 0.5, 0.5, 0.1683]], "relaxed_in": "r²SCAN", "starting_structure": "a calculated one from the Alexandria database"}, "values": {"plasma_frequency_eV": 3.9, "rms_fermi_velocity_1e5_m_per_s": 6.35, "resistivity_times_mean_free_path_1e-16_ohm_m2": 23.5, "lowest_plasma_frequency_eV": 3.84, "highest_plasma_frequency_eV": 3.93, "resistivity_times_mean_free_path_along_best_axis_1e-16_ohm_m2": 22.8, "resistivity_times_mean_free_path_along_worst_axis_1e-16_ohm_m2": 23.9, "spin_polarisation_of_current_percent": 9}, "ground_state": {"method": "r²SCAN", "program": "dft", "energy_above_hull_meV_per_atom": 11, "magnetic_order": "ferromagnetic", "kind_of_order_is_decided_in_this_method": false}, "notes_on_the_results": {"notes": ["The plasma frequency is 3.93 eV in the ab plane and 3.84 along c, with a root mean square of 3.90.", "The resistivity times λ is 23.9 × 10⁻¹⁶ Ω m² in the ab plane and 22.8 along c, with a harmonic mean of 23.5.", "The mean plasma frequency is 2.88 eV for the majority spin and 2.63 eV for the minority spin, which add in squares. In these sums the two spins have 0.18 and 0.11 states per eV and atom, with root-mean-square velocities of 6.00 and 6.88 × 10⁵ m/s. With one relaxation time, the current's spin polarisation is 9%, in favour of the majority spin.", "The remaining notes are on the crystal's structure and ground state.", "The magnetic order is undecided, since the lowest states are too close to rank with confidence. DFT often gives a metal weak moments that the real one lacks, so this one's may not be real."]}, "run_times": {"this_property": ["r²SCAN single point with band energies, 8 runs (6 atoms, 800 k-points, spin-polarised): from 9 s (bands at 424 k-points) to 22 s (bands at 180 k-points) on 16 vCPUs, summing to 1.9 min.", "BoltzTraP2, band interpolation and Boltzmann transport, 4 runs (6 atoms): from 25 s (14 bands, 180 irreducible k-points) to 31 s (16 bands, 1,050 irreducible k-points) on 4 vCPUs (Intel Xeon), summing to 1.9 min.", "Together these used 39 vCPU-minutes."]}}